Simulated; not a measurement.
{"formula": "Mg2Fe3P", "space_group": "R-3m", "property": "relaxed structure and formation energy", "method": {"name": "r²SCAN", "program": "dft", "known_error": "On magnetic metals in our tests, it missed measured formation enthalpies by 0.08 eV per atom and volumes by 2% on average. Its competing phases and elements may have used any of our builds. Put on one zero, their energies agreed within 0.13 meV per atom in nine of ten, but about one magnetic run in fifty ended in another state."}, "notes": ["A learned potential took the relaxation's first steps, and DFT finished it. No distortion of lower symmetry was looked for, except any that an order of spins or orbitals brings, so the crystal may be unstable against one.", "The hull is built from a list of measured and predicted phases of these elements, in the same method. Most of those were relaxed by a learned potential and then loosely by DFT, which in a few left the potential's cell as it was.", "In our tests the cohesive energies of 22 transition metals missed by 0.4 eV per atom on average, and a compound carries its elements' errors in proportion.", "The states at the Fermi level are averaged over about 0.1 eV.", "The formation energy is relative to hcp Mg, ferromagnetic bcc Fe and black P (measured enthalpies usually start from red P or else from white P, which lies higher).", "Our list of phases has no other structure of this formula, so none was compared.", "r²SCAN puts the magnetic metals Cr, Fe and Co too low in energy beside many of their compounds, so one that has been made can seem unstable, most of all where that element is among its competing phases. In our tests, the formation energies of CoSb, Co₂P, Zr₂Co, HfCo₂, FeGe, FeSi and Cr₃Si lay about 0.1 to 0.2 eV per atom above measured ones, but those of Pt's alloys with Cr or Fe (CrPt₃, FePt, FePt₃ and Fe₃Pt) lay about as far below.", "r²SCAN can give a metal moments that are too large, or that the real one lacks, and can choose the wrong order."], "values": {"formation_energy_eV_per_atom": -0.16, "energy_above_hull_meV_per_atom": 183, "cohesive_energy_eV_per_atom": 3.63, "band_gap_eV": 0.0, "states_at_fermi_level_per_eV_per_atom": 0.67, "unenhanced_sommerfeld_coefficient_mJ_per_K2_per_mol_of_atoms": 1.57, "density_g_per_cm3": 5.04, "volume_Å3_per_atom": 13.58, "magnetic_order": "antiferromagnetic", "kind_of_order_is_decided_in_this_method": true, "net_moment_μB_per_formula_unit": 0.0, "dimensions_of_bonding": 3, "is_polar": false, "nearest_neighbours_Å": {"Fe–P": 2.37, "Mg–Fe": 2.77}, "neighbours": {"Mg": "9 Fe (3 at 2.77 and 6 at 2.86 Å), 4 Mg (1 at 2.78 and 3 at 3.05 Å) and 3 P at 2.93 Å", "Fe": "2 P at 2.37 Å, 4 Fe at 2.50 Å and 6 Mg (2 at 2.77 and 4 at 2.86 Å)", "P": "6 Fe at 2.37 Å and 6 Mg at 2.93 Å [PFe₆Mg₆ icosahedron]"}, "lowest_mixture_of_other_formulas": [{"formula": "Fe", "share_of_atoms": 0.5}, {"formula": "Mg3P2", "space_group": "Ia-3", "share_of_atoms": 0.417, "formation_energy_eV_per_atom": -0.824, "structure_is_from": "the Materials Project"}, {"formula": "Mg", "share_of_atoms": 0.083}], "energy_above_that_mixture_meV_per_atom": 183}, "structure": {"cell": {"a": 5.006, "c": 11.263}, "sites": [["Mg", "6c", 0, 0, 0.3764], ["Fe", "9d", 0.5, 0, 0.5], ["P", "3a", 0, 0, 0]], "relaxed_in": "r²SCAN", "before_relaxation": {"source": "a calculated one from the Alexandria database", "space_group": "R-3m", "cell": {"a": 4.958, "c": 11.17}, "sites": [["Mg", "6c", 0, 0, 0.3763], ["Fe", "9d", 0.5, 0, 0.5], ["P", "3a", 0, 0, 0]]}}, "notes_on_the_results": {"notes": ["Through its 3 P, Mg shares edges with 3 Mg, and corners with 9 Mg (Mg–P–Mg 117 to 180°). That count leaves out Fe.", "The relaxed crystal is itself among the listed phases, one built by analogy with a form of Mg₂Ni₃P."]}, "run_times": {"relaxation_and_ground_state": ["The learned potential PET-OMat, first guess at the structure, which DFT may not use (6 atoms): 9 s on 4 vCPUs (AMD EPYC).", "r²SCAN single point, 8 runs: from 6 s (6 atoms, 5×5×5 k-mesh, spin-polarised) to 19 s (6 atoms, 11×11×11 k-mesh, spin-polarised) on 4 vCPUs (AMD EPYC), summing to 87 s.", "r²SCAN single point, 8 runs (12 atoms, spin-polarised): from 8 s to 11 s (both of those: 256 k-points, light settings) on 16 vCPUs (AMD EPYC), summing to 79 s.", "r²SCAN relaxation, 4 runs (spin-polarised): from 11 s (6 atoms, 8×8×8 k-mesh, 7 steps) to 31 s (12 atoms, 256 k-points, 8 steps) on 16 vCPUs (AMD EPYC), summing to 68 s.", "r²SCAN single point (6 atoms, 8×8×8 k-mesh, spin-polarised, light settings): 72 s on 4 vCPUs (AMD EPYC).", "r²SCAN single point with band energies (12 atoms, 675 k-points, bands at 150 k-points, spin-polarised): 23 s on 16 vCPUs (AMD EPYC).", "Together these used 57 vCPU-minutes."]}}